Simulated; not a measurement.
{"material": "amorphous Co₈₂Nb₁₈", "nominal_atomic_percent": {"Co": 82.0, "Nb": 18.0}, "how_its_cells_were_made": "The learned potential PET-OMat-S 1.0 cooled 4 melts of about 100 atoms (starting temperature 1800 to 1900 K) at 14 to 42 K/ps, with its pressure corrected to DFT's, to 45% of their starting temperature, and then to 300 K in a few ps. VASP, in r²SCAN at one k-point, with collinear spin from a ferromagnetic start, then relaxed each glass's atoms and volume at 0 K. So fast a quench leaves more disorder than a real glass has, and the composition may really crystallise or unmix.", "cell": "Number 3 of 4. One cell's values scatter about the glass's.", "atoms_in_the_cell": {"Co": 82, "Nb": 18}, "structure": {"method": "A learned potential's quench, relaxed in r²SCAN by VASP.", "cubic_cell_side_angstrom": 10.661, "positions_angstrom": {"Co": [[6.54, 4.82, 8.69], [1.22, 7.01, 6.51], [6.43, 0.37, 6.47], [5.66, 2.85, 7.12], [4.92, 4.16, 5.34], [8.16, 0.88, 4.94], [3.26, 3.24, 3.94], [4.04, 0.23, 6.69], [3.8, 9.82, 4.7], [4.1, 4.27, 1.34], [8.71, 5.64, 1.44], [9.75, 8.25, 6.51], [7.48, 8.82, 7.46], [7.1, 2.7, 8.96], [2.04, 1.19, 7.68], [8.02, 2.16, 6.89], [9.57, 2.07, 3.6], [7.94, 9.19, 5.18], [5.29, 9.38, 8.3], [6.93, 1.29, 0.09], [2.72, 1.12, 9.91], [7.54, 7.89, 1.5], [7.11, 6.39, 10.38], [6.95, 2.91, 4.91], [4.76, 2.08, 0.69], [3.03, 9.89, 8.57], [3.44, 8.12, 6.71], [8.41, 9.76, 3.07], [2.73, 5.32, 5.52], [6.38, 9.85, 1.74], [4.57, 5.2, 7.48], [1.12, 8.47, 8.57], [2.31, 5.1, 10.45], [8.21, 6.59, 8.25], [10.14, 4.3, 2.94], [0.14, 4.88, 0.55], [4.91, 5.63, 10.2], [1.09, 7.13, 0.2], [9.79, 8.37, 1.79], [9.43, 5.97, 6.31], [2.26, 1.25, 5.04], [4.26, 5.53, 3.53], [1.18, 1.92, 2.82], [0.4, 5.82, 4.63], [9.44, 8.96, 8.79], [5.79, 7.1, 8.21], [9.2, 1.75, 9.07], [7.14, 4.76, 6.49], [8.83, 4.59, 9.89], [0.05, 8.37, 4.16], [2.13, 0.15, 1.32], [7.16, 8.67, 9.79], [5.57, 8.85, 5.97], [6.13, 5.89, 1.91], [9.16, 3.94, 5.15], [7.86, 4.04, 2.92], [5.01, 1.2, 8.66], [2.29, 4.99, 8.03], [2.74, 8.94, 0.0], [4.94, 6.58, 5.66], [7.31, 0.21, 8.69], [0.57, 4.49, 6.63], [9.12, 4.01, 7.74], [5.29, 7.93, 0.36], [0.3, 6.53, 2.39], [0.98, 3.43, 4.62], [4.91, 1.67, 4.96], [6.57, 5.38, 4.27], [9.32, 7.32, 10.46], [5.49, 3.45, 3.01], [7.28, 7.04, 5.97], [0.4, 1.22, 0.19], [9.08, 10.59, 7.0], [6.04, 10.39, 4.06], [1.47, 8.61, 2.07], [10.27, 10.56, 4.76], [10.49, 0.01, 2.29], [1.77, 10.19, 3.62], [2.22, 2.78, 0.88], [0.25, 0.19, 8.73], [3.9, 9.27, 2.31], [0.41, 9.45, 0.02]], "Nb": [[2.99, 3.02, 6.61], [6.65, 3.8, 0.59], [3.94, 1.14, 2.72], [9.37, 2.7, 1.0], [8.69, 10.35, 0.36], [4.81, 10.37, 0.01], [2.57, 7.54, 4.18], [3.46, 6.83, 1.46], [8.68, 6.77, 3.8], [1.95, 4.79, 2.64], [10.63, 1.93, 6.44], [7.12, 1.49, 2.55], [1.43, 9.72, 6.31], [3.22, 7.06, 9.04], [3.98, 3.43, 9.4], [0.12, 6.12, 8.7], [0.85, 3.15, 9.13], [5.8, 7.9, 3.47]]}}, "density": {"method": "The volume that VASP's r²SCAN gave after the learned potential's quench.", "known_error": "Against 31 measured amorphous metals it was 3% high on average, and its root-mean-square error in a change was 9%.", "g_per_cm3": 8.92}}